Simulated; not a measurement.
{"formula": "SrCo2Si", "space_group": "P6_3/mmc", "property": "Bader charges", "method": {"name": "r²SCAN, with Bader's analysis of the density", "program": "our DFT code", "known_error": "In our tests on over 100 crystals, our DFT code's and VASP's mean charges of an element differed by 0.01 e in the median, and by about 0.3 e at most, in perchlorates, where our DFT code's match a calculation with all the electrons."}, "notes": ["A Bader charge is not an oxidation state: in a salt it's usually smaller, and in an alloy it also counts how the atoms share the space.", "Our own script averages the atoms' charges, and gives any maximum of the density on a bond between two like atoms of a non-metal or metalloid to those atoms.", "Electrons between the atoms, as in an electride, count as an atom's unless the density has a maximum there.", "The remaining notes are on the crystal's structure and ground state.", "r²SCAN puts the magnetic metals Cr, Fe and Co too low in energy beside many of their compounds, so one that has been made can seem unstable, most of all where that element is among its competing phases.", "r²SCAN can give a metal moments that are too large, or that the real one lacks, and can choose the wrong order."], "values": {"mean_charges_e": {"Sr": 1.34, "Co": -0.4, "Si": -0.54}, "mean_basin_volumes_Å3": {"Sr": 21.1, "Co": 17.1, "Si": 22.4}}, "structure": {"cell": {"a": 4.072, "c": 10.823}, "sites": [["Sr", "2c", "1/3", "2/3", 0.25], ["Co", "4f", "1/3", "2/3", 0.5177], ["Si", "2a", 0, 0, 0]], "relaxed_in": "r²SCAN", "starting_structure": "a calculated one from the Alexandria database"}, "ground_state": {"method": "r²SCAN", "program": "our DFT code", "energy_above_hull_meV_per_atom": 32, "magnetic_order": "antiferromagnetic"}, "run_times": {"this_property": ["Our DFT code, r²SCAN single point with Bader charges (8 atoms, 720 k-points, spin-polarised): 24 s on 16 vCPUs (Intel Xeon)."]}}